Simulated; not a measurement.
{"formula": "NaAgZrSe3", "space_group": "P2_1/m", "property": "spin–orbit splittings at the band edges", "method": {"name": "r²SCAN with spin–orbit coupling", "program": "dft", "known_error": "In our tests on 11 semiconductors with no atom heavier than tellurium, r²SCAN's split-off energies were typically 5% under the measured ones (in Carrier and Wei, arXiv:cond-mat/0403409), while its gaps are usually too narrow, and its spin splittings have had only one test against measurement (Sakano et al., arXiv:1205.3005)."}, "notes": ["The bands, and so the gap, were made self-consistent with spin–orbit coupling, with no atom moved.", "The crystal has an inversion, which with time reversal keeps every level twofold, so no band's spins are split.", "Coordinates of k are in the reciprocal axes of the conventional cell.", "The remaining notes are on the crystal's structure and ground state.", "r²SCAN puts Cu's and Ag's filled d levels too high, so such a compound's gap is typically 0.6 to 1.1 eV too narrow, and can close."], "values": {"r²SCAN_gap_without_the_coupling_eV": 0.68, "r²SCAN_gap_with_the_coupling_eV": 0.66, "valence_top_at": "Γ", "conduction_bottom_at": "zone-boundary point k = (0, 0, 0.5)", "valence_spin_splitting_meV": 0, "valence_spin_splitting_coefficient_α_eV_Å": 0, "conduction_spin_splitting_meV": 0, "conduction_spin_splitting_coefficient_α_eV_Å": 0}, "structure": {"cell": {"a": 7.772, "b": 3.93, "c": 9.707, "beta": 105.86}, "sites": [["Na", "2e", 0.257, 0.25, 0.2965], ["Ag", "2e", 0.0776, 0.25, 0.5998], ["Zr", "2e", 0.688, 0.25, 0.1661], ["Se", "2e", 0.0857, 0.25, 0.8658], ["Se", "2e", 0.5684, 0.25, 0.8663], ["Se", "2e", 0.7106, 0.25, 0.4458]], "relaxed_in": "r²SCAN", "starting_structure": "a calculated one from the Alexandria database"}, "ground_state": {"method": "r²SCAN", "program": "dft", "energy_above_hull_meV_per_atom": 16, "magnetic_order": "none"}, "notes_on_the_results": {"notes": ["Without the coupling, neither edge is a threefold level that lies clear of the other bands, so no split-off energy is given."]}, "run_times": {"this_property": ["r²SCAN+SOC single point with band energies (12 atoms, 60 k-points, with a search for the band edges over many further k-points): 24 s on 16 vCPUs (Intel Xeon)."]}}